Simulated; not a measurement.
{"material": "monolayer PtS₂ on Y(10-10)", "family": "contacts to monolayer semiconductors", "design": {"channel": "PtS2", "contact": "Y", "face": "(10-10)"}, "method": "r²SCAN+rVV10 with PAW at 420 eV and 0.1 eV of Gaussian smearing relaxes one sheet on a slab at least 6.5 Å thick, from a structure that the learned potential PET-MAD has chosen and relaxed. A metal's values are the mean of two thicknesses. The free sheet's band edges are HSE06's, with spin–orbit shifts from r²SCAN in VASP.", "check_against_measurements": {"summary": "Against published spectra of 18 monolayers on clean conductors (such as those of Bruix et al.), hole barriers were 0.20 eV off (root mean square, and 0.64 at worst), and the change from one channel to another 0.13 eV off, while three monolayer transistors' electron barriers (Xing et al. and Liu et al.) were 0.16 to 0.63 eV under the calculated ones. The change from one contact to another is much less sure: in those spectra it was 0.23 eV off, no better than predicting no change (0.20), and in devices, mostly of thicker flakes that were calculated as one sheet, it was 0.34 eV off against 0.42, a gain that rests on one laboratory's series, with only 5 of 14 large calculated changes measured at half their size or more. One more measured contact gave no result, as its relaxation didn't settle. A later comparison, with one spectrum each of MoSSe, WSSe, PtTe₂, phosphorene, arsenene and PbI₂ (such as that of Sakano et al.), was worse: their hole barriers were 0.38 eV off (0.73 for phosphorene), and a change of channel 0.41 eV, against 0.73 for predicting none. Beyond those, only the dichalcogenides of Mo and W, PtSe₂, InSe and GaSe were compared. The other properties, the metallic compounds and most of the other contacts weren't.", "properties": {"electron barrier": {"bar": "missed, with an error of 0.23 eV in a change of contact in spectra, against 0.20 for predicting no change, though it met the bar in devices and, over all the spectra, for a change of channel", "least_change_taken_as_resolved": "0.45 eV"}, "hole barrier": {"bar": "missed, with an error of 0.23 eV in a change of contact in spectra, against 0.20 for predicting no change, though it met the bar in devices and, over all the spectra, for a change of channel", "least_change_taken_as_resolved": "0.45 eV"}}, "failed": {"a barrier's change between two contacts, against spectra": "an error in a change of 0.23 eV, against a bar of 0.40 and 0.20 for predicting no change, though it beat that against devices"}}, "no_result": "The atoms were still rearranging after 58 steps of relaxation.", "run_times": ["starting structure from the learned potential PET-MAD, 2 runs (60 to 70 atoms): 80 to 85 s each on 16 vCPUs (AMD EPYC).", "r²SCAN+rVV10 relaxation in our DFT code, 4 runs (60 to 70 atoms): 1,073 to 3,958 s each on 16 vCPUs (AMD EPYC, Intel Xeon)."]}